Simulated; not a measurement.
{"material": "amorphous Al₇₅Si₂₅ oxide", "family": "silicate glasses and oxynitrides", "design": {"base": "Al", "second": "Si", "second_percent": 25, "third": null, "third_percent": 0, "fourth": null, "fourth_percent": 0, "nitrogen": 0}, "nominal_atomic_percent": {"Al": 28.57, "O": 61.9, "Si": 9.52}, "method": "One cell of this glass, which learned potentials quenched from the melt and DFT then relaxed. One cell's values scatter about the glass's. Springs kept the hot anions from pairing. So fast a quench leaves more disorder than a real glass has, and the composition may really crystallise or unmix. VASP then calculated the cells in r²SCAN+rVV10 at one k-point, without spin. A cell counts as relaxed if no force is over 0.15 eV/Å. A learned potential proposes how the ions follow a strain or a field, and directions in which it slides are pinned. That can leave one cell's modulus a fifth too high. The moduli are Voigt's averages, an upper bound. Neighbours are counted within 1.32 times the cation's usual distance to its three nearest anions, and their means are over the cations. The mean bond length averages each kind of bond's median. The formation energy is from the elements' crystals and molecules, whose runs had their own cutoff and k-meshes, with no correction. The electrons' responses are plain r²SCAN's. The spectrum is of independent electrons on a finer mesh, with the empty bands raised by HSE06's shift. Tauc's line is fitted where α is 30,000 to 200,000 per cm, and no gap is given where it ends well below the cells' lowest transitions. The index is at 633 nm, from ε∞ in a finite field, with that spectrum's dispersion.", "check_against_measurements": {"summary": "Against measurements on dense films and bulk glasses of oxides and oxynitrides, this method's mean error, and its root-mean-square error in a change, were: density 1% low and 5% (45 cases); Young's modulus 18% low and 21% (29 cases); index 1% high and 3% (34 cases); dielectric constant κ 3% low and 37% (76 cases); Tauc gap 13% low and 23% (31 cases, and 1 with no value). Over amorphous materials of all sorts, they were 1% high and 2% for 50 bond lengths, and 1% high and 13% for 53 coordination numbers. No formation energy or thermal conductivity was compared.", "properties": {"density": {"bar": "met", "least_change_taken_as_resolved": "12%"}, "Young's modulus": {"bar": "missed, with an error in a change of 21% (23% among films), against a bar of 11% and 64% for predicting no change", "least_change_taken_as_resolved": "26%"}, "refractive index": {"bar": "missed, with an error in a change of 4.1% among films, against a bar of 3.5% and 19% for predicting no change", "least_change_taken_as_resolved": "7%"}, "dielectric constant κ": {"bar": "missed, with an error in a change of 37% (45% among films), against a bar of 15% and 90% for predicting no change", "least_change_taken_as_resolved": "45%"}, "Tauc gap": {"bar": "missed, with an error in a change of 23%, against a bar of 9% and 39% for predicting no change", "least_change_taken_as_resolved": "26%"}, "mean bond length": {"bar": "missed, with an error in a change of 2.7% among films, against a bar of 2% and 22% for predicting no change", "least_change_taken_as_resolved": "4%"}, "mean coordination number": {"bar": "missed, with an error in a change of 13% (15% among films), against a bar of 10% and 69% for predicting no change", "least_change_taken_as_resolved": "17%"}}}, "atoms_in_the_cell": {"Al": 28, "O": 62, "Si": 10}, "density_g_per_cm3": 3.068, "youngs_modulus_gpa": 134.813, "mean_coordination": 4.474, "mean_bond_length_angstrom": 1.769, "formation_energy_ev_per_atom": -3.11, "bulk_modulus_gpa": 96.274, "shear_modulus_gpa": 53.218, "failures": [], "structure_from_the_learned_potential": {"cubic_cell_side_angstrom": 10.32, "positions_angstrom": {"Al": [[0.48, 6.076, 3.371], [0.574, 2.033, 4.765], [2.463, 9.639, 1.02], [1.966, 2.592, 1.621], [6.615, 4.255, 2.588], [0.073, 6.891, 7.163], [3.778, 6.04, 3.466], [6.987, 9.442, 5.478], [9.758, 7.655, 1.303], [8.537, 4.031, 4.654], [6.093, 3.377, 10.247], [0.811, 2.803, 7.347], [8.858, 2.076, 9.432], [8.615, 4.333, 8.103], [6.01, 5.677, 4.956], [2.417, 4.923, 5.678], [2.031, 5.636, 0.668], [2.993, 4.1, 9.017], [1.905, 1.101, 9.369], [4.077, 8.207, 5.649], [7.813, 0.158, 1.395], [5.078, 9.382, 3.009], [4.751, 0.349, 8.942], [5.863, 7.944, 8.155], [2.579, 7.118, 8.038], [9.46, 9.769, 3.261], [5.025, 1.372, 1.56], [7.66, 9.923, 8.592]], "O": [[3.577, 2.452, 2.46], [7.129, 0.988, 5.683], [5.964, 5.466, 6.773], [1.718, 6.277, 6.69], [5.972, 9.421, 9.202], [7.275, 6.897, 4.785], [3.126, 10.212, 9.352], [0.404, 0.378, 8.929], [5.624, 2.943, 6.835], [2.057, 5.769, 3.998], [4.89, 1.593, 4.64], [3.454, 4.525, 7.208], [6.108, 2.781, 1.703], [1.829, 1.089, 0.8], [8.252, 1.164, 7.802], [8.505, 3.83, 2.677], [8.963, 8.788, 8.902], [5.413, 5.467, 3.201], [0.649, 2.74, 2.888], [1.185, 3.566, 5.793], [0.678, 8.676, 0.349], [6.996, 8.833, 7.086], [6.832, 4.136, 4.44], [4.142, 7.867, 7.463], [8.352, 3.513, 6.523], [7.89, 0.703, 10.101], [7.555, 3.404, 9.235], [0.005, 1.496, 6.483], [5.836, 7.46, 1.06], [9.878, 7.634, 3.294], [4.88, 0.554, 7.171], [3.971, 10.272, 1.923], [6.504, 6.633, 9.074], [9.5, 5.545, 4.467], [3.539, 3.873, 4.668], [8.428, 6.725, 0.702], [0.644, 6.169, 1.582], [8.865, 1.082, 2.528], [5.373, 9.181, 4.782], [2.238, 3.871, 0.434], [3.243, 8.1, 0.387], [2.473, 5.847, 9.286], [2.222, 2.556, 8.414], [8.252, 9.1, 4.361], [3.509, 5.889, 1.605], [4.165, 7.852, 2.885], [2.66, 9.103, 5.178], [9.961, 3.225, 8.525], [9.697, 2.586, 0.615], [9.698, 7.763, 5.893], [5.099, 1.689, 10.091], [9.114, 2.327, 4.688], [2.34, 1.352, 4.459], [4.844, 4.125, 9.085], [0.319, 0.142, 4.381], [8.842, 9.134, 1.715], [4.265, 6.525, 5.141], [1.064, 8.104, 8.189], [9.357, 5.833, 7.968], [1.714, 9.407, 2.662], [6.301, 0.104, 2.251], [6.535, 4.961, 0.832]], "Si": [[4.26, 7.338, 1.324], [5.586, 1.528, 6.122], [6.922, 6.461, 0.293], [9.423, 2.591, 2.17], [3.609, 2.404, 4.096], [5.075, 4.33, 7.424], [0.172, 9.115, 9.172], [8.643, 1.858, 6.32], [1.869, 9.996, 4.134], [8.805, 7.37, 4.64]]}}, "structure_relaxed_by_dft": {"cubic_cell_side_angstrom": 10.316, "positions_angstrom": {"Al": [[0.48, 6.079, 3.368], [0.573, 2.033, 4.758], [2.461, 9.634, 1.018], [1.96, 2.594, 1.619], [6.611, 4.246, 2.592], [0.077, 6.891, 7.159], [3.775, 6.041, 3.463], [6.987, 9.437, 5.475], [9.761, 7.655, 1.296], [8.533, 4.033, 4.658], [6.09, 3.372, 10.246], [0.817, 2.784, 7.34], [8.859, 2.07, 9.43], [8.616, 4.331, 8.104], [6.001, 5.671, 4.948], [2.41, 4.918, 5.677], [2.028, 5.638, 0.661], [2.993, 4.098, 9.014], [1.901, 1.105, 9.376], [4.075, 8.203, 5.649], [7.81, 0.154, 1.401], [5.072, 9.386, 3.017], [4.741, 0.346, 8.939], [5.868, 7.938, 8.151], [2.578, 7.122, 8.038], [9.472, 9.749, 3.256], [5.024, 1.37, 1.558], [7.654, 9.923, 8.594]], "O": [[3.573, 2.453, 2.452], [7.125, 0.989, 5.683], [5.962, 5.472, 6.766], [1.718, 6.279, 6.685], [5.968, 9.419, 9.202], [7.265, 6.898, 4.767], [3.117, 10.207, 9.357], [0.398, 0.389, 8.926], [5.625, 2.948, 6.829], [2.056, 5.76, 3.997], [4.892, 1.588, 4.633], [3.448, 4.523, 7.204], [6.113, 2.77, 1.703], [1.822, 1.085, 0.809], [8.246, 1.161, 7.8], [8.5, 3.833, 2.677], [8.953, 8.786, 8.903], [5.4, 5.446, 3.198], [0.649, 2.74, 2.891], [1.182, 3.558, 5.791], [0.682, 8.675, 0.344], [6.992, 8.836, 7.086], [6.828, 4.132, 4.443], [4.145, 7.861, 7.464], [8.349, 3.517, 6.521], [7.887, 0.705, 10.102], [7.555, 3.401, 9.231], [0.003, 1.484, 6.474], [5.842, 7.451, 1.06], [9.877, 7.638, 3.299], [4.874, 0.558, 7.172], [3.961, 10.273, 1.933], [6.501, 6.624, 9.069], [9.502, 5.544, 4.471], [3.537, 3.868, 4.677], [8.434, 6.717, 0.702], [0.649, 6.179, 1.584], [8.866, 1.077, 2.529], [5.371, 9.177, 4.787], [2.236, 3.871, 0.431], [3.244, 8.101, 0.383], [2.478, 5.845, 9.277], [2.224, 2.552, 8.413], [8.254, 9.102, 4.362], [3.505, 5.889, 1.602], [4.171, 7.85, 2.882], [2.661, 9.097, 5.175], [9.957, 3.212, 8.511], [9.698, 2.582, 0.615], [9.683, 7.77, 5.902], [5.089, 1.691, 10.082], [9.107, 2.33, 4.684], [2.34, 1.353, 4.449], [4.845, 4.121, 9.083], [0.322, 0.148, 4.376], [8.839, 9.125, 1.712], [4.266, 6.525, 5.136], [1.062, 8.105, 8.18], [9.362, 5.833, 7.978], [1.699, 9.392, 2.656], [6.294, 0.101, 2.248], [6.534, 4.951, 0.834]], "Si": [[4.262, 7.335, 1.32], [5.583, 1.532, 6.12], [6.926, 6.449, 0.294], [9.416, 2.591, 2.171], [3.611, 2.406, 4.09], [5.071, 4.334, 7.421], [0.169, 9.115, 9.163], [8.636, 1.855, 6.317], [1.87, 9.994, 4.129], [8.796, 7.376, 4.64]]}}, "run_times": ["melt and quench on the learned potential PET-MAD-S 1.6 (with VASP's single points, to correct its pressure), 6 runs (97 to 100 atoms): 5,612 to 6,192 s each on 4 vCPUs (AMD EPYC).", "r²SCAN+rVV10 relaxation in VASP, 6 runs (97 to 100 atoms): 151 to 378 s each on 16 vCPUs (AMD EPYC, Intel Xeon).", "r²SCAN response to a field in VASP, 4 runs (97 to 100 atoms): 363 to 1,011 s each on 16 vCPUs (AMD EPYC, Intel Xeon).", "r²SCAN+rVV10 force constants in VASP, 4 runs (97 to 100 atoms): 309 to 678 s each on 16 vCPUs (AMD EPYC, Intel Xeon).", "r²SCAN+rVV10 elastic constants in VASP, 6 runs (97 to 100 atoms): 539 to 882 s each on 16 vCPUs (AMD EPYC, Intel Xeon).", "HSE06 levels in VASP, 4 runs (97 to 100 atoms): 87 to 207 s each on 16 vCPUs (AMD EPYC).", "r²SCAN optical spectrum in VASP, 4 runs (97 to 100 atoms): 285 to 502 s each on 16 vCPUs (AMD EPYC, Intel Xeon)."]}